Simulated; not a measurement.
{"formula": "Cs2RbP2", "space_group": "C2/c", "property": "orbital make-up of the electronic states", "method": {"name": "r²SCAN+rVV10, with Löwdin's projections of the states", "program": "our DFT code", "known_error": "In our tests on 61 crystals, our DFT code and VASP agreed within 0.05 eV on a centre and 1 point on a share nine times in ten, but another choice of orbitals often changes a share by 10 to 60% of itself, and typically moves a centre by 0.1 eV, or by 0.3 for an early metal's d and 0.7 for a metal's p."}, "notes": ["Our DFT code projects the states on free atoms' orbitals, made orthogonal by Löwdin's method, and our own script averages over energy, so counts and shares are approximate.", "A shell's centre is the mean energy of the middle 80% of its filled states, over all its element's atoms, and its marks are the means around their 10% and 90% points. Its count includes its share of the bonds, so a formally empty shell has one too.", "Energies are from the Fermi level, and states are counted down to −17 eV. A shell may have gaps between its marks, so its centre is a mean and needn't be a level. Weight in a distant band can pull a mark far out, and the centre too.", "Densities of states are of both spins, and are converged to about 5%, except beside narrow peaks and in dips. Those at the Fermi level are averaged over about 0.1 eV, so beside a steep edge they take in its tail.", "The empty d shells of Cs and Rb aren't projected on, though those of Ca, Sr and Ba are. So the other atoms' figures take in part of that weight, and can read up to about a fifth higher than they would beside one of those three.", "The rest of the states lies in shells that aren't named, such as most elements' outer s, or in no orbital, as between the atoms. Most metals' empty p shells aren't projected on, so their neighbours' counts and shares take in part of that weight.", "These states are calculated without spin–orbit coupling, which would split Cs 5p and Rb 4p."], "caution": "The crystal's structure or ground state is in some doubt; see the notes after the results.", "structure": {"cell": {"a": 11.853, "b": 6.54, "c": 9.918, "beta": 105.46}, "sites": [["Cs", "8f", 0.152, 0.1832, 0.1433], ["Rb", "4e", 0, 0.6531, 0.25], ["P", "8f", 0.1656, 0.3136, 0.4967]], "relaxed_in": "r²SCAN+rVV10", "starting_structure": "a calculated one from the Alexandria database"}, "values": {"filled_shells": {"Cs 5p": {"electrons_per_atom": 5.9, "centre_eV": -10.14, "lower_mark_eV": -10.5, "upper_mark_eV": -9.8}, "Rb 4p": {"electrons_per_atom": 6.0, "centre_eV": -13.19, "lower_mark_eV": -13.3, "upper_mark_eV": -13.0}, "P 3p": {"electrons_per_atom": 4.2, "centre_eV": -2.27, "lower_mark_eV": -5.7, "upper_mark_eV": -0.4}}, "states_at_the_fermi_level_per_eV_per_atom": 0.16, "mean_states_per_eV_per_atom_in_ranges_from_the_fermi_level": {"−1.5 to 0 eV": 0.4, "−0.3 to 0 eV": 0.39, "0 to 0.3 eV": 0.57, "0 to 1.5 eV": 0.26}, "shares_at_the_fermi_level_percent": {"P 3p": 80, "the rest": 20}, "states_at_the_fermi_level_per_eV_per_atom_of_its_element": {"P 3p": 0.32}}, "ground_state": {"method": "r²SCAN+rVV10", "program": "our DFT code", "energy_above_hull_meV_per_atom": 49, "magnetic_order": "ferromagnetic", "kind_of_order_is_decided_in_this_method": false}, "notes_on_the_results": {"notes": ["Within 1.5 eV of the Fermi level the density of states, per eV and atom and averaged over about 0.1 eV, is highest (0.89) at −0.80 eV. It stays above half of that from −0.93 to −0.18 eV. Unaveraged, it is under 0.002, as in a gap or a very light band, from about −2.18 to −0.98 eV.", "The remaining notes are on the crystal's structure and ground state.", "The crystal's relaxation moved far from the starting structure.", "The magnetic order is undecided, since a rougher run with opposed spins, which are slight within the atomic spheres, ended near or below parallel spins and wasn't followed up. DFT often gives a metal weak moments that the real one lacks, so this one's may not be real.", "The ground state's bands, in r²SCAN+rVV10, touch or overlap only slightly, and that functional can close a real gap."]}, "run_times": {"this_property": ["Our DFT code, r²SCAN+rVV10 single point with density of states (10 atoms, 144 k-points, 1,008-point k-mesh for the density of states, spin-polarised): 2.3 min on 16 vCPUs (Intel Xeon)."]}}